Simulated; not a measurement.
{"material": "amorphous Al₀.₅Y₀.₅O₁.₀₉N₀.₂₇ on 4H-SiC", "family": "amorphous insulators on GaN and silicon carbide", "design": {"channel": "4H-SiC", "host": "Al", "guest": "Y", "share": 0.5, "nitrogen": 0.2}, "what": "one periodic stack of amorphous Al₀.₅Y₀.₅O₁.₀₉N₀.₂₇ and 4H-SiC(0001), with two interfaces", "formula": "Al22Y22C120H24N14O57Si120", "method": "Quenched from the melt with the learned potential PET-MAD, and partly relaxed in r²SCAN with the channel's inner planes held. The barriers use this stack's line-up, HSE06 edges for the channel, and dielectric-dependent PBE0 edges for the vibrating glass. The channel is two mirrored halves, whose backs are capped with hydrogen and face each other across a gap.", "check_against_measurements": {"summary": "Barriers for holes were compared with 18 photoemission values from three groups, mostly of simple oxides on GaN. A change of insulator within one group's values was 0.63 eV off, against 1.03 eV for predicting no change, but among the metal oxides alone it was hardly better than predicting no change. Barriers for electrons failed the same check (1.6 eV off, no better than no change), and oxynitrides, the interface's own dipole and the other properties are unchecked.", "properties": {"barrier for holes": {"bar": "missed, with an error in a change of 0.63 eV, where 0.5 was allowed and predicting no change gives 1.03", "least_change_taken_as_resolved": "0.65 eV"}}, "failed": {"barrier for electrons": "an error in a change of 1.63 eV, against a bar of 0.50 and 1.60 for predicting no change"}}, "known_limit": "Against 12 measured cases on GaN and SiC, ten of this method's conduction edges were within about 0.8 eV, as often high as low. MgO's was about 3 eV too low, and that of an oxide of Al and Ti 1.5 eV too high. So a change in the barrier for electrons between insulators was no better than predicting none.", "caveats": ["By our own rule, a cell is partly crystallised if its cations' strongest Bragg peak is over half a perfect crystal's. Glassy ones have 0.15 to 0.4 of it, and some lie between.", "The hybrid's gaps of these glasses can miss those of real films by about 2 eV either way. Silica's is 9.9 eV against a measured 8.9 (Afanas'ev and Stesmans, 2000), and MgO's barriers on GaN are 2.3 eV for holes and 0.1 for electrons, against a measured 1.2 and 2.8 (Supardan and colleagues, 2019)."], "against_photoemission": "This very pair wasn't compared. In the check's Al₂O₃ on 4H-SiC, the insulator's conduction edge over the channel's valence edge is 0.82 eV below one group's measured value, and the barrier for holes is 0.71 eV above one group's measured value. In the check's Al₂Hf₂O₇ on 4H-SiC, the insulator's conduction edge over the channel's valence edge is 0.24 eV below one group's measured value, and the barrier for holes is 1.01 eV above one group's measured value. Nitrogen moves the valence edge, and this design may miss by another amount.", "quench_ps": 13.8, "partly_crystallised": false, "strongest_bragg_peak_of_the_cations": 0.197, "barriers_ev": {"electrons": 0.076, "holes": 1.676}, "r2scan_gap_at_one_k_point_ev": 1.514, "largest_force_left_ev_angstrom": 0.069, "structure_from_learned_potential": {"lattice_angstrom": [[9.228, 5.328, 0.0], [-9.228, 5.328, 0.0], [0.0, 0.0, 45.54]], "sites_fractional": [["Si", 0.0068, 0.4982, 0.6014], ["Si", 0.1614, 0.828, 0.6037], ["Si", 0.0043, 0.0019, 0.6019], ["Si", 0.1684, 0.3336, 0.6005], ["Si", 0.3327, 0.6614, 0.6013], ["Si", 0.3349, 0.1696, 0.6031], ["Si", 0.5083, 0.5037, 0.6019], ["Si", 0.6706, 0.8338, 0.6022], ["Si", 0.4989, 0.9977, 0.6035], ["Si", 0.6661, 0.3298, 0.6014], ["Si", 0.8328, 0.6675, 0.6007], ["Si", 0.8345, 0.1634, 0.6015], ["C", 0.1685, 0.6666, 0.588], ["C", 0.3306, 0.9987, 0.5904], ["C", 0.1701, 0.1681, 0.5881], ["C", 0.3373, 0.4988, 0.5875], ["C", 0.5008, 0.8319, 0.5894], ["C", 0.5017, 0.3327, 0.5881], ["C", 0.6687, 0.6686, 0.587], ["C", 0.8356, 0.9985, 0.5879], ["C", 0.6657, 0.1638, 0.5884], ["C", 0.8362, 0.4985, 0.5891], ["C", 0.0005, 0.8327, 0.588], ["C", 0.0016, 0.3319, 0.5875], ["Si", 0.1669, 0.6669, 0.5465], ["Si", 0.3325, 0.9998, 0.5475], ["Si", 0.1675, 0.1669, 0.5465], ["Si", 0.3343, 0.4998, 0.5463], ["Si", 0.5002, 0.8332, 0.5471], ["Si", 0.4998, 0.3329, 0.5465], ["Si", 0.6668, 0.6672, 0.5461], ["Si", 0.8335, 0.9993, 0.5466], ["Si", 0.666, 0.1659, 0.5467], ["Si", 0.8339, 0.4996, 0.5467], ["Si", 0.0001, 0.8333, 0.5466], ["Si", 0.0003, 0.3332, 0.5462], ["C", 0.1667, 0.5, 0.5328], ["C", 0.3333, 0.8333, 0.5328], ["C", 0.1667, 1.0, 0.5328], ["C", 0.3333, 0.3333, 0.5328], ["C", 0.5, 0.6667, 0.5328], ["C", 0.5, 0.1667, 0.5328], ["C", 0.6667, 0.5, 0.5328], ["C", 0.8333, 0.8333, 0.5328], ["C", 0.6667, 1.0, 0.5328], ["C", 0.8333, 0.3333, 0.5328], ["C", 0.0, 0.6667, 0.5328], ["C", 0.0, 0.1667, 0.5328], ["Si", 0.1667, 0.5, 0.4912], ["Si", 0.3333, 0.8333, 0.4912], ["Si", 0.1667, 1.0, 0.4912], ["Si", 0.3333, 0.3333, 0.4912], ["Si", 0.5, 0.6667, 0.4912], ["Si", 0.5, 0.1667, 0.4912], ["Si", 0.6667, 0.5, 0.4912], ["Si", 0.8333, 0.8333, 0.4912], ["Si", 0.6667, 1.0, 0.4912], ["Si", 0.8333, 0.3333, 0.4912], ["Si", 0.0, 0.6667, 0.4912], ["Si", 0.0, 0.1667, 0.4912], ["C", 0.1667, 0.6667, 0.4773], ["C", 0.3333, 0.0, 0.4773], ["C", 0.1667, 0.1667, 0.4773], ["C", 0.3333, 0.5, 0.4773], ["C", 0.5, 0.8333, 0.4773], ["C", 0.5, 0.3333, 0.4773], ["C", 0.6667, 0.6667, 0.4773], ["C", 0.8333, 0.0, 0.4773], ["C", 0.6667, 0.1667, 0.4773], ["C", 0.8333, 0.5, 0.4773], ["C", 0.0, 0.8333, 0.4773], ["C", 0.0, 0.3333, 0.4773], ["Si", 0.1667, 0.6667, 0.4359], ["Si", 0.3333, 0.0, 0.4359], ["Si", 0.1667, 0.1667, 0.4359], ["Si", 0.3333, 0.5, 0.4359], ["Si", 0.5, 0.8333, 0.4359], ["Si", 0.5, 0.3333, 0.4359], ["Si", 0.6667, 0.6667, 0.4359], ["Si", 0.8333, 0.0, 0.4359], ["Si", 0.6667, 0.1667, 0.4359], ["Si", 0.8333, 0.5, 0.4359], ["Si", 0.0, 0.8333, 0.4359], ["Si", 0.0, 0.3333, 0.4359], ["C", 1.0, 0.5, 0.4222], ["C", 0.1667, 0.8333, 0.4222], ["C", 0.0, 0.0, 0.4222], ["C", 0.1667, 0.3333, 0.4222], ["C", 0.3333, 0.6667, 0.4222], ["C", 0.3333, 0.1667, 0.4222], ["C", 0.5, 0.5, 0.4222], ["C", 0.6667, 0.8333, 0.4222], ["C", 0.5, 1.0, 0.4222], ["C", 0.6667, 0.3333, 0.4222], ["C", 0.8333, 0.6667, 0.4222], ["C", 0.8333, 0.1667, 0.4222], ["Si", 1.0, 0.5, 0.3806], ["Si", 0.1667, 0.8333, 0.3806], ["Si", 0.0, 0.0, 0.3806], ["Si", 0.1667, 0.3333, 0.3806], ["Si", 0.3333, 0.6667, 0.3806], ["Si", 0.3333, 0.1667, 0.3806], ["Si", 0.5, 0.5, 0.3806], ["Si", 0.6667, 0.8333, 0.3806], ["Si", 0.5, 1.0, 0.3806], ["Si", 0.6667, 0.3333, 0.3806], ["Si", 0.8333, 0.6667, 0.3806], ["Si", 0.8333, 0.1667, 0.3806], ["C", 0.1667, 0.6667, 0.3668], ["C", 0.3333, 0.0, 0.3668], ["C", 0.1667, 0.1667, 0.3668], ["C", 0.3333, 0.5, 0.3668], ["C", 0.5, 0.8333, 0.3668], ["C", 0.5, 0.3333, 0.3668], ["C", 0.6667, 0.6667, 0.3668], ["C", 0.8333, 0.0, 0.3668], ["C", 0.6667, 0.1667, 0.3668], ["C", 0.8333, 0.5, 0.3668], ["C", 0.0, 0.8333, 0.3668], ["C", 0.0, 0.3333, 0.3668], ["H", 0.1667, 0.6667, 0.3433], ["H", 0.3333, 0.0, 0.3433], ["H", 0.1667, 0.1667, 0.3433], ["H", 0.3333, 0.5, 0.3433], ["H", 0.5, 0.8333, 0.3433], ["H", 0.5, 0.3333, 0.3433], ["H", 0.6667, 0.6667, 0.3433], ["H", 0.8333, 0.0, 0.3433], ["H", 0.6667, 0.1667, 0.3433], ["H", 0.8333, 0.5, 0.3433], ["H", 0.0, 0.8333, 0.3433], ["H", 0.0, 0.3333, 0.3433], ["Si", 0.0008, 0.5052, 0.0023], ["Si", 0.1659, 0.8363, 0.9982], ["Si", 0.995, 0.9997, 0.9991], ["Si", 0.1615, 0.3355, 0.0005], ["Si", 0.3338, 0.6735, 0.0006], ["Si", 0.3315, 0.1764, 0.994], ["Si", 0.5021, 0.5072, 0.997], ["Si", 0.6627, 0.8421, 0.9982], ["Si", 0.4957, 0.0072, 0.0002], ["Si", 0.6689, 0.3351, 0.9961], ["Si", 0.8345, 0.6678, 0.0006], ["Si", 0.8295, 0.1675, 0.0051], ["C", 0.1672, 0.672, 0.0143], ["C", 0.3289, 0.0064, 0.0123], ["C", 0.1636, 0.1685, 0.0124], ["C", 0.3324, 0.5032, 0.013], ["C", 0.4983, 0.8395, 0.0144], ["C", 0.5013, 0.3376, 0.011], ["C", 0.6678, 0.6736, 0.0124], ["C", 0.8317, 0.0014, 0.0144], ["C", 0.6635, 0.17, 0.0142], ["C", 0.8314, 0.5006, 0.0142], ["C", 0.0001, 0.8356, 0.0135], ["C", 0.9971, 0.3361, 0.0153], ["Si", 0.1672, 0.6685, 0.0554], ["Si", 0.3321, 0.0016, 0.0541], ["Si", 0.1671, 0.1668, 0.0542], ["Si", 0.3338, 0.5004, 0.0547], ["Si", 0.4998, 0.8343, 0.0552], ["Si", 0.5001, 0.3338, 0.0533], ["Si", 0.6664, 0.6676, 0.0543], ["Si", 0.833, 0.9996, 0.0557], ["Si", 0.6657, 0.1675, 0.0556], ["Si", 0.832, 0.4997, 0.0552], ["Si", 0.0006, 0.8339, 0.0549], ["Si", 0.9996, 0.3335, 0.0564], ["C", 0.1667, 0.5, 0.069], ["C", 0.3333, 0.8333, 0.069], ["C", 0.1667, 1.0, 0.069], ["C", 0.3333, 0.3333, 0.069], ["C", 0.5, 0.6667, 0.069], ["C", 0.5, 0.1667, 0.069], ["C", 0.6667, 0.5, 0.069], ["C", 0.8333, 0.8333, 0.069], ["C", 0.6667, 1.0, 0.069], ["C", 0.8333, 0.3333, 0.069], ["C", 0.0, 0.6667, 0.069], ["C", 0.0, 0.1667, 0.069], ["Si", 0.1667, 0.5, 0.1106], ["Si", 0.3333, 0.8333, 0.1106], ["Si", 0.1667, 1.0, 0.1106], ["Si", 0.3333, 0.3333, 0.1106], ["Si", 0.5, 0.6667, 0.1106], ["Si", 0.5, 0.1667, 0.1106], ["Si", 0.6667, 0.5, 0.1106], ["Si", 0.8333, 0.8333, 0.1106], ["Si", 0.6667, 1.0, 0.1106], ["Si", 0.8333, 0.3333, 0.1106], ["Si", 0.0, 0.6667, 0.1106], ["Si", 0.0, 0.1667, 0.1106], ["C", 0.1667, 0.6667, 0.1244], ["C", 0.3333, 0.0, 0.1244], ["C", 0.1667, 0.1667, 0.1244], ["C", 0.3333, 0.5, 0.1244], ["C", 0.5, 0.8333, 0.1244], ["C", 0.5, 0.3333, 0.1244], ["C", 0.6667, 0.6667, 0.1244], ["C", 0.8333, 0.0, 0.1244], ["C", 0.6667, 0.1667, 0.1244], ["C", 0.8333, 0.5, 0.1244], ["C", 0.0, 0.8333, 0.1244], ["C", 0.0, 0.3333, 0.1244], ["Si", 0.1667, 0.6667, 0.1659], ["Si", 0.3333, 0.0, 0.1659], ["Si", 0.1667, 0.1667, 0.1659], ["Si", 0.3333, 0.5, 0.1659], ["Si", 0.5, 0.8333, 0.1659], ["Si", 0.5, 0.3333, 0.1659], ["Si", 0.6667, 0.6667, 0.1659], ["Si", 0.8333, 0.0, 0.1659], ["Si", 0.6667, 0.1667, 0.1659], ["Si", 0.8333, 0.5, 0.1659], ["Si", 0.0, 0.8333, 0.1659], ["Si", 0.0, 0.3333, 0.1659], ["C", 1.0, 0.5, 0.1796], ["C", 0.1667, 0.8333, 0.1796], ["C", 0.0, 0.0, 0.1796], ["C", 0.1667, 0.3333, 0.1796], ["C", 0.3333, 0.6667, 0.1796], ["C", 0.3333, 0.1667, 0.1796], ["C", 0.5, 0.5, 0.1796], ["C", 0.6667, 0.8333, 0.1796], ["C", 0.5, 1.0, 0.1796], ["C", 0.6667, 0.3333, 0.1796], ["C", 0.8333, 0.6667, 0.1796], ["C", 0.8333, 0.1667, 0.1796], ["Si", 1.0, 0.5, 0.2212], ["Si", 0.1667, 0.8333, 0.2212], ["Si", 0.0, 0.0, 0.2212], ["Si", 0.1667, 0.3333, 0.2212], ["Si", 0.3333, 0.6667, 0.2212], ["Si", 0.3333, 0.1667, 0.2212], ["Si", 0.5, 0.5, 0.2212], ["Si", 0.6667, 0.8333, 0.2212], ["Si", 0.5, 1.0, 0.2212], ["Si", 0.6667, 0.3333, 0.2212], ["Si", 0.8333, 0.6667, 0.2212], ["Si", 0.8333, 0.1667, 0.2212], ["C", 0.1667, 0.6667, 0.235], ["C", 0.3333, 0.0, 0.235], ["C", 0.1667, 0.1667, 0.235], ["C", 0.3333, 0.5, 0.235], ["C", 0.5, 0.8333, 0.235], ["C", 0.5, 0.3333, 0.235], ["C", 0.6667, 0.6667, 0.235], ["C", 0.8333, 0.0, 0.235], ["C", 0.6667, 0.1667, 0.235], ["C", 0.8333, 0.5, 0.235], ["C", 0.0, 0.8333, 0.235], ["C", 0.0, 0.3333, 0.235], ["H", 0.1667, 0.6667, 0.2585], ["H", 0.3333, 0.0, 0.2585], ["H", 0.1667, 0.1667, 0.2585], ["H", 0.3333, 0.5, 0.2585], ["H", 0.5, 0.8333, 0.2585], ["H", 0.5, 0.3333, 0.2585], ["H", 0.6667, 0.6667, 0.2585], ["H", 0.8333, 0.0, 0.2585], ["H", 0.6667, 0.1667, 0.2585], ["H", 0.8333, 0.5, 0.2585], ["H", 0.0, 0.8333, 0.2585], ["H", 0.0, 0.3333, 0.2585], ["O", 0.8386, 0.1655, 0.6365], ["Y", 0.6109, 0.5945, 0.808], ["Al", 0.7799, 0.5514, 0.7111], ["O", 0.0731, 0.2824, 0.9091], ["Y", 0.5116, 0.2216, 0.9206], ["O", 0.3116, 0.0443, 0.9004], ["N", 0.4517, 0.3817, 0.8939], ["Al", 0.4934, 0.8848, 0.8281], ["O", 0.322, 0.9476, 0.7056], ["O", 0.4593, 0.5428, 0.7675], ["Y", 0.2665, 0.8919, 0.8678], ["O", 0.657, 0.1685, 0.6975], ["O", 0.6827, 0.2668, 0.8851], ["O", 0.1814, 0.3437, 0.6372], ["Y", 0.8711, 0.9076, 0.86], ["O", 0.3886, 0.7478, 0.8577], ["O", 0.9749, 0.5691, 0.8015], ["N", 0.2938, 0.7207, 0.7518], ["O", 0.7325, 0.6262, 0.8531], ["Al", 0.3309, 0.7859, 0.7118], ["Al", 0.2655, 0.0186, 0.735], ["O", 0.4, 0.0491, 0.7611], ["N", 0.3201, 0.4448, 0.686], ["O", 0.7462, 0.5647, 0.9116], ["Y", 0.0715, 0.2124, 0.7864], ["O", 0.0225, 0.3544, 0.6904], ["Al", 0.3513, 0.6022, 0.8312], ["O", 0.6114, 0.7221, 0.8936], ["O", 0.0858, 0.9053, 0.8411], ["Y", 0.4172, 0.4129, 0.7262], ["O", 0.1595, 0.8272, 0.9617], ["Y", 0.8628, 0.86, 0.6661], ["O", 0.8274, 0.6999, 0.7835], ["N", 0.1452, 0.2208, 0.8495], ["Al", 0.6858, 0.4976, 0.657], ["O", 0.8693, 0.0097, 0.6983], ["Al", 0.3464, 0.3212, 0.8603], ["O", 0.8971, 0.2681, 0.794], ["O", 0.3196, 0.6374, 0.6372], ["Y", 0.1126, 0.8299, 0.7952], ["N", 0.5214, 0.5049, 0.6399], ["O", 0.9719, 0.978, 0.9637], ["N", 0.6568, 0.8642, 0.9614], ["Al", 0.346, 0.3589, 0.6532], ["O", 0.1371, 0.3384, 0.9653], ["Al", 0.7577, 0.078, 0.8002], ["O", 0.928, 0.0873, 0.7506], ["O", 0.8592, 0.9951, 0.8102], ["Y", 0.6976, 0.0256, 0.7227], ["O", 0.419, 0.4882, 0.8396], ["Y", 0.3134, 0.3939, 0.9321], ["Y", 0.0795, 0.2088, 0.7118], ["Al", 0.0604, 0.652, 0.6628], ["O", 0.84, 0.0928, 0.8737], ["O", 0.8163, 0.6619, 0.6367], ["O", 0.4942, 0.9994, 0.6392], ["Y", 0.4961, 0.1667, 0.8048], ["O", 0.6002, 0.4336, 0.6955], ["O", 0.1369, 0.804, 0.6394], ["Al", 0.1782, 0.4801, 0.6654], ["O", 0.372, 0.1838, 0.8403], ["O", 0.5074, 0.7399, 0.8115], ["Al", 0.1823, 0.0921, 0.8318], ["O", 0.3417, 0.1936, 0.6406], ["O", 0.5013, 0.5215, 0.9617], ["O", 0.4374, 0.8575, 0.913], ["N", 0.8789, 0.5455, 0.6799], ["N", 0.1689, 0.3885, 0.748], ["Al", 0.8142, 0.5041, 0.9424], ["Al", 0.4956, 0.8637, 0.9495], ["O", 0.0915, 0.8849, 0.7474], ["Y", 0.0598, 0.5125, 0.7272], ["O", 0.0157, 0.0063, 0.6373], ["O", 0.342, 0.6987, 0.9648], ["O", 0.1012, 0.712, 0.8884], ["Y", 0.8274, 0.3062, 0.6668], ["O", 0.6753, 0.8291, 0.6389], ["Al", 0.2977, 0.5565, 0.7681], ["O", 0.0063, 0.5049, 0.9667], ["Al", 0.001, 0.4282, 0.8157], ["O", 0.8471, 0.5074, 0.7429], ["Al", 0.4144, 0.8928, 0.7723], ["N", 0.1941, 0.6437, 0.6883], ["O", 0.2016, 0.5087, 0.8066], ["Al", 0.7551, 0.1924, 0.8609], ["N", 0.3414, 0.8923, 0.8108], ["Y", 0.1437, 0.9914, 0.9333], ["O", 0.0287, 0.4974, 0.6382], ["O", 0.6468, 0.4046, 0.7947], ["Al", 0.8189, 0.527, 0.7803], ["Al", 0.0216, 0.2544, 0.872], ["O", 0.5142, 0.8323, 0.7045], ["O", 0.4958, 0.014, 0.9644], ["Al", 0.6142, 0.5564, 0.8855], ["Y", 0.8841, 0.5244, 0.8757], ["O", 0.2984, 0.5682, 0.9083], ["O", 0.2736, 0.1761, 0.7204], ["N", 0.9468, 0.3672, 0.8533], ["N", 0.3228, 0.1874, 0.9567], ["Y", 0.8807, 0.8619, 0.7484], ["O", 0.7795, 0.718, 0.7114], ["N", 0.6351, 0.0786, 0.8299], ["O", 0.8422, 0.658, 0.9643], ["N", 0.6914, 0.3313, 0.9591], ["Y", 0.1658, 0.6514, 0.9303], ["Y", 0.9324, 0.2881, 0.9417], ["Y", 0.4881, 0.6865, 0.6674], ["O", 0.6632, 0.3345, 0.6386], ["O", 0.9459, 0.9036, 0.9028], ["O", 0.1755, 0.0784, 0.7934], ["Y", 0.4567, 0.1098, 0.6726], ["Al", 0.4447, 0.7202, 0.8938], ["O", 0.6172, 0.9906, 0.7709], ["Y", 0.7747, 0.7848, 0.9349], ["O", 0.9325, 0.4723, 0.9182]]}, "structure_after_r2scan": {"lattice_angstrom": [[9.228, 5.328, 0.0], [-9.228, 5.328, 0.0], [0.0, 0.0, 45.54]], "sites_fractional": [["Si", 0.0058, 0.4968, 0.6015], ["Si", 0.1619, 0.8264, 0.6038], ["Si", 0.0039, 0.0006, 0.6023], ["Si", 0.1669, 0.3319, 0.5999], ["Si", 0.3321, 0.6598, 0.6012], ["Si", 0.3343, 0.1668, 0.6026], ["Si", 0.507, 0.5015, 0.6017], ["Si", 0.6684, 0.8318, 0.6025], ["Si", 0.499, 0.9966, 0.6032], ["Si", 0.6662, 0.3307, 0.6017], ["Si", 0.8325, 0.6679, 0.6012], ["Si", 0.8338, 0.1634, 0.6013], ["C", 0.168, 0.6652, 0.5881], ["C", 0.3305, 0.9969, 0.5902], ["C", 0.169, 0.1661, 0.588], ["C", 0.3362, 0.4973, 0.5873], ["C", 0.4999, 0.8306, 0.5892], ["C", 0.501, 0.3311, 0.588], ["C", 0.6681, 0.6674, 0.5871], ["C", 0.8346, 0.9973, 0.5883], ["C", 0.6653, 0.164, 0.5884], ["C", 0.8362, 0.4991, 0.5893], ["C", 0.0008, 0.832, 0.5884], ["C", 0.0008, 0.3311, 0.5873], ["Si", 0.1668, 0.6666, 0.5466], ["Si", 0.3323, 0.9994, 0.5474], ["Si", 0.1672, 0.1664, 0.5465], ["Si", 0.3343, 0.4996, 0.5462], ["Si", 0.5002, 0.8329, 0.547], ["Si", 0.4998, 0.3326, 0.5465], ["Si", 0.6666, 0.6671, 0.5462], ["Si", 0.8333, 0.9989, 0.5468], ["Si", 0.6659, 0.1661, 0.5468], ["Si", 0.834, 0.4998, 0.5469], ["Si", 0.0001, 0.8331, 0.5468], ["Si", 0.0002, 0.3331, 0.5461], ["C", 0.1667, 0.5, 0.5328], ["C", 0.3333, 0.8333, 0.5328], ["C", 0.1667, 1.0, 0.5328], ["C", 0.3333, 0.3333, 0.5328], ["C", 0.5, 0.6667, 0.5328], ["C", 0.5, 0.1667, 0.5328], ["C", 0.6667, 0.5, 0.5328], ["C", 0.8333, 0.8333, 0.5328], ["C", 0.6667, 1.0, 0.5328], ["C", 0.8333, 0.3333, 0.5328], ["C", 0.0, 0.6667, 0.5328], ["C", 0.0, 0.1667, 0.5328], ["Si", 0.1667, 0.5, 0.4912], ["Si", 0.3333, 0.8333, 0.4912], ["Si", 0.1667, 1.0, 0.4912], ["Si", 0.3333, 0.3333, 0.4912], ["Si", 0.5, 0.6667, 0.4912], ["Si", 0.5, 0.1667, 0.4912], ["Si", 0.6667, 0.5, 0.4912], ["Si", 0.8333, 0.8333, 0.4912], ["Si", 0.6667, 1.0, 0.4912], ["Si", 0.8333, 0.3333, 0.4912], ["Si", 0.0, 0.6667, 0.4912], ["Si", 0.0, 0.1667, 0.4912], ["C", 0.1667, 0.6667, 0.4773], ["C", 0.3333, 0.0, 0.4773], ["C", 0.1667, 0.1667, 0.4773], ["C", 0.3333, 0.5, 0.4773], ["C", 0.5, 0.8333, 0.4773], ["C", 0.5, 0.3333, 0.4773], ["C", 0.6667, 0.6667, 0.4773], ["C", 0.8333, 0.0, 0.4773], ["C", 0.6667, 0.1667, 0.4773], ["C", 0.8333, 0.5, 0.4773], ["C", 0.0, 0.8333, 0.4773], ["C", 0.0, 0.3333, 0.4773], ["Si", 0.1667, 0.6667, 0.4359], ["Si", 0.3333, 0.0, 0.4359], ["Si", 0.1667, 0.1667, 0.4359], ["Si", 0.3333, 0.5, 0.4359], ["Si", 0.5, 0.8333, 0.4359], ["Si", 0.5, 0.3333, 0.4359], ["Si", 0.6667, 0.6667, 0.4359], ["Si", 0.8333, 0.0, 0.4359], ["Si", 0.6667, 0.1667, 0.4359], ["Si", 0.8333, 0.5, 0.4359], ["Si", 0.0, 0.8333, 0.4359], ["Si", 0.0, 0.3333, 0.4359], ["C", 1.0, 0.5, 0.4222], ["C", 0.1667, 0.8333, 0.4222], ["C", 0.0, 0.0, 0.4222], ["C", 0.1667, 0.3333, 0.4222], ["C", 0.3333, 0.6667, 0.4222], ["C", 0.3333, 0.1667, 0.4222], ["C", 0.5, 0.5, 0.4222], ["C", 0.6667, 0.8333, 0.4222], ["C", 0.5, 1.0, 0.4222], ["C", 0.6667, 0.3333, 0.4222], ["C", 0.8333, 0.6667, 0.4222], ["C", 0.8333, 0.1667, 0.4222], ["Si", 1.0, 0.5, 0.3806], ["Si", 0.1667, 0.8333, 0.3806], ["Si", 0.0, 0.0, 0.3806], ["Si", 0.1667, 0.3333, 0.3806], ["Si", 0.3333, 0.6667, 0.3806], ["Si", 0.3333, 0.1667, 0.3806], ["Si", 0.5, 0.5, 0.3806], ["Si", 0.6667, 0.8333, 0.3806], ["Si", 0.5, 1.0, 0.3806], ["Si", 0.6667, 0.3333, 0.3806], ["Si", 0.8333, 0.6667, 0.3806], ["Si", 0.8333, 0.1667, 0.3806], ["C", 0.1667, 0.6667, 0.3668], ["C", 0.3333, 0.0, 0.3668], ["C", 0.1667, 0.1667, 0.3668], ["C", 0.3333, 0.5, 0.3668], ["C", 0.5, 0.8333, 0.3668], ["C", 0.5, 0.3333, 0.3668], ["C", 0.6667, 0.6667, 0.3668], ["C", 0.8333, 0.0, 0.3668], ["C", 0.6667, 0.1667, 0.3668], ["C", 0.8333, 0.5, 0.3668], ["C", 0.0, 0.8333, 0.3668], ["C", 0.0, 0.3333, 0.3668], ["H", 0.1667, 0.6667, 0.3433], ["H", 0.3333, 0.0, 0.3433], ["H", 0.1667, 0.1667, 0.3433], ["H", 0.3333, 0.5, 0.3433], ["H", 0.5, 0.8333, 0.3433], ["H", 0.5, 0.3333, 0.3433], ["H", 0.6667, 0.6667, 0.3433], ["H", 0.8333, 0.0, 0.3433], ["H", 0.6667, 0.1667, 0.3433], ["H", 0.8333, 0.5, 0.3433], ["H", 0.0, 0.8333, 0.3433], ["H", 0.0, 0.3333, 0.3433], ["Si", 0.9997, 0.5054, 0.0022], ["Si", 0.1658, 0.8336, 0.9982], ["Si", 0.9972, 0.9983, 0.9991], ["Si", 0.163, 0.3338, 0.0006], ["Si", 0.3338, 0.6705, 0.0007], ["Si", 0.3327, 0.1733, 0.9949], ["Si", 0.5028, 0.5046, 0.9975], ["Si", 0.6641, 0.8391, 0.9979], ["Si", 0.4952, 0.0027, 0.9998], ["Si", 0.6706, 0.333, 0.9969], ["Si", 0.8344, 0.6655, 0.0007], ["Si", 0.8284, 0.165, 0.0092], ["C", 0.1675, 0.6696, 0.0142], ["C", 0.33, 0.0036, 0.0122], ["C", 0.1644, 0.1672, 0.0125], ["C", 0.3327, 0.5013, 0.0129], ["C", 0.4992, 0.8371, 0.0141], ["C", 0.5024, 0.3358, 0.0113], ["C", 0.6682, 0.6717, 0.0125], ["C", 0.8327, 0.9999, 0.0142], ["C", 0.6622, 0.1661, 0.0143], ["C", 0.8316, 0.4993, 0.0146], ["C", 0.0003, 0.8338, 0.0134], ["C", 0.9967, 0.3347, 0.0147], ["Si", 0.1671, 0.6683, 0.0553], ["Si", 0.332, 0.0005, 0.0541], ["Si", 0.1674, 0.1664, 0.0543], ["Si", 0.334, 0.5, 0.0547], ["Si", 0.4995, 0.8335, 0.0551], ["Si", 0.5005, 0.3339, 0.0535], ["Si", 0.6664, 0.6672, 0.0543], ["Si", 0.8333, 0.9989, 0.0561], ["Si", 0.6646, 0.1664, 0.0562], ["Si", 0.832, 0.4999, 0.0554], ["Si", 0.001, 0.8337, 0.0548], ["Si", 0.9998, 0.3337, 0.0566], ["C", 0.1667, 0.5, 0.069], ["C", 0.3333, 0.8333, 0.069], ["C", 0.1667, 1.0, 0.069], ["C", 0.3333, 0.3333, 0.069], ["C", 0.5, 0.6667, 0.069], ["C", 0.5, 0.1667, 0.069], ["C", 0.6667, 0.5, 0.069], ["C", 0.8333, 0.8333, 0.069], ["C", 0.6667, 1.0, 0.069], ["C", 0.8333, 0.3333, 0.069], ["C", 0.0, 0.6667, 0.069], ["C", 0.0, 0.1667, 0.069], ["Si", 0.1667, 0.5, 0.1106], ["Si", 0.3333, 0.8333, 0.1106], ["Si", 0.1667, 1.0, 0.1106], ["Si", 0.3333, 0.3333, 0.1106], ["Si", 0.5, 0.6667, 0.1106], ["Si", 0.5, 0.1667, 0.1106], ["Si", 0.6667, 0.5, 0.1106], ["Si", 0.8333, 0.8333, 0.1106], ["Si", 0.6667, 1.0, 0.1106], ["Si", 0.8333, 0.3333, 0.1106], ["Si", 0.0, 0.6667, 0.1106], ["Si", 0.0, 0.1667, 0.1106], ["C", 0.1667, 0.6667, 0.1244], ["C", 0.3333, 0.0, 0.1244], ["C", 0.1667, 0.1667, 0.1244], ["C", 0.3333, 0.5, 0.1244], ["C", 0.5, 0.8333, 0.1244], ["C", 0.5, 0.3333, 0.1244], ["C", 0.6667, 0.6667, 0.1244], ["C", 0.8333, 0.0, 0.1244], ["C", 0.6667, 0.1667, 0.1244], ["C", 0.8333, 0.5, 0.1244], ["C", 0.0, 0.8333, 0.1244], ["C", 0.0, 0.3333, 0.1244], ["Si", 0.1667, 0.6667, 0.1659], ["Si", 0.3333, 0.0, 0.1659], ["Si", 0.1667, 0.1667, 0.1659], ["Si", 0.3333, 0.5, 0.1659], ["Si", 0.5, 0.8333, 0.1659], ["Si", 0.5, 0.3333, 0.1659], ["Si", 0.6667, 0.6667, 0.1659], ["Si", 0.8333, 0.0, 0.1659], ["Si", 0.6667, 0.1667, 0.1659], ["Si", 0.8333, 0.5, 0.1659], ["Si", 0.0, 0.8333, 0.1659], ["Si", 0.0, 0.3333, 0.1659], ["C", 1.0, 0.5, 0.1796], ["C", 0.1667, 0.8333, 0.1796], ["C", 0.0, 0.0, 0.1796], ["C", 0.1667, 0.3333, 0.1796], ["C", 0.3333, 0.6667, 0.1796], ["C", 0.3333, 0.1667, 0.1796], ["C", 0.5, 0.5, 0.1796], ["C", 0.6667, 0.8333, 0.1796], ["C", 0.5, 1.0, 0.1796], ["C", 0.6667, 0.3333, 0.1796], ["C", 0.8333, 0.6667, 0.1796], ["C", 0.8333, 0.1667, 0.1796], ["Si", 1.0, 0.5, 0.2212], ["Si", 0.1667, 0.8333, 0.2212], ["Si", 0.0, 0.0, 0.2212], ["Si", 0.1667, 0.3333, 0.2212], ["Si", 0.3333, 0.6667, 0.2212], ["Si", 0.3333, 0.1667, 0.2212], ["Si", 0.5, 0.5, 0.2212], ["Si", 0.6667, 0.8333, 0.2212], ["Si", 0.5, 1.0, 0.2212], ["Si", 0.6667, 0.3333, 0.2212], ["Si", 0.8333, 0.6667, 0.2212], ["Si", 0.8333, 0.1667, 0.2212], ["C", 0.1667, 0.6667, 0.235], ["C", 0.3333, 0.0, 0.235], ["C", 0.1667, 0.1667, 0.235], ["C", 0.3333, 0.5, 0.235], ["C", 0.5, 0.8333, 0.235], ["C", 0.5, 0.3333, 0.235], ["C", 0.6667, 0.6667, 0.235], ["C", 0.8333, 0.0, 0.235], ["C", 0.6667, 0.1667, 0.235], ["C", 0.8333, 0.5, 0.235], ["C", 0.0, 0.8333, 0.235], ["C", 0.0, 0.3333, 0.235], ["H", 0.1667, 0.6667, 0.2585], ["H", 0.3333, 0.0, 0.2585], ["H", 0.1667, 0.1667, 0.2585], ["H", 0.3333, 0.5, 0.2585], ["H", 0.5, 0.8333, 0.2585], ["H", 0.5, 0.3333, 0.2585], ["H", 0.6667, 0.6667, 0.2585], ["H", 0.8333, 0.0, 0.2585], ["H", 0.6667, 0.1667, 0.2585], ["H", 0.8333, 0.5, 0.2585], ["H", 0.0, 0.8333, 0.2585], ["H", 0.0, 0.3333, 0.2585], ["O", 0.8374, 0.1678, 0.6362], ["Y", 0.6079, 0.5542, 0.8109], ["Al", 0.7988, 0.5773, 0.7116], ["O", 0.0769, 0.2585, 0.9096], ["Y", 0.5173, 0.1983, 0.9239], ["O", 0.3151, 0.0188, 0.9033], ["N", 0.4543, 0.3537, 0.8966], ["Al", 0.5085, 0.8608, 0.8286], ["O", 0.3027, 0.9252, 0.7077], ["O", 0.4576, 0.5233, 0.7682], ["Y", 0.2845, 0.8843, 0.8683], ["O", 0.6348, 0.1576, 0.6968], ["O", 0.6927, 0.2312, 0.8881], ["O", 0.1789, 0.339, 0.6365], ["Y", 0.9194, 0.9165, 0.8585], ["O", 0.3937, 0.7248, 0.858], ["O", 0.9756, 0.5314, 0.7997], ["N", 0.2939, 0.7074, 0.7532], ["O", 0.7223, 0.5686, 0.8542], ["Al", 0.3257, 0.7722, 0.7129], ["Al", 0.2729, 0.0106, 0.7389], ["O", 0.4254, 0.0354, 0.7595], ["N", 0.3097, 0.4257, 0.6856], ["O", 0.7567, 0.5468, 0.9125], ["Y", 0.0967, 0.2068, 0.7812], ["O", 0.0164, 0.3488, 0.6901], ["Al", 0.3585, 0.5769, 0.8324], ["O", 0.6039, 0.6861, 0.8955], ["O", 0.108, 0.891, 0.835], ["Y", 0.4157, 0.4024, 0.7262], ["O", 0.1592, 0.8231, 0.9618], ["Y", 0.8585, 0.8679, 0.6669], ["O", 0.8244, 0.6677, 0.7884], ["N", 0.144, 0.1722, 0.8529], ["Al", 0.6898, 0.5038, 0.6575], ["O", 0.8591, 0.0374, 0.6921], ["Al", 0.3489, 0.2857, 0.8635], ["O", 0.9122, 0.2422, 0.7931], ["O", 0.32, 0.6338, 0.6371], ["Y", 0.1295, 0.7733, 0.7955], ["N", 0.5182, 0.4995, 0.6396], ["O", 0.9746, 0.9783, 0.9637], ["N", 0.663, 0.861, 0.9609], ["Al", 0.3429, 0.3507, 0.6523], ["O", 0.138, 0.337, 0.9653], ["Al", 0.7728, 0.0556, 0.7994], ["O", 0.9559, 0.0759, 0.7464], ["O", 0.8811, 0.9725, 0.8039], ["Y", 0.6933, 0.0188, 0.7206], ["O", 0.4078, 0.4491, 0.8414], ["Y", 0.3202, 0.381, 0.9334], ["Y", 0.0826, 0.2012, 0.7079], ["Al", 0.0609, 0.6486, 0.663], ["O", 0.8523, 0.0691, 0.8729], ["O", 0.8168, 0.6675, 0.6373], ["O", 0.4937, 0.9951, 0.6388], ["Y", 0.4953, 0.1444, 0.8042], ["O", 0.6155, 0.4838, 0.6965], ["O", 0.1432, 0.8034, 0.6398], ["Al", 0.1709, 0.4701, 0.6646], ["O", 0.3835, 0.152, 0.8441], ["O", 0.5217, 0.7118, 0.8142], ["Al", 0.2066, 0.0807, 0.8283], ["O", 0.3391, 0.1861, 0.6402], ["O", 0.5034, 0.5179, 0.9621], ["O", 0.443, 0.8402, 0.9124], ["N", 0.8798, 0.5451, 0.6801], ["N", 0.1742, 0.3822, 0.7459], ["Al", 0.8281, 0.4955, 0.9442], ["Al", 0.4985, 0.8545, 0.9493], ["O", 0.1083, 0.8825, 0.7568], ["Y", 0.0578, 0.5002, 0.7266], ["O", 0.0157, 0.0034, 0.6378], ["O", 0.3428, 0.6945, 0.9647], ["O", 0.1077, 0.6956, 0.8852], ["Y", 0.8153, 0.2959, 0.6675], ["O", 0.6679, 0.8233, 0.6391], ["Al", 0.3001, 0.5426, 0.7681], ["O", 0.0006, 0.5058, 0.9663], ["Al", 0.0069, 0.3979, 0.8157], ["O", 0.853, 0.5085, 0.7424], ["Al", 0.4344, 0.879, 0.7718], ["N", 0.1941, 0.6339, 0.6882], ["O", 0.2097, 0.4919, 0.8069], ["Al", 0.763, 0.1655, 0.8613], ["N", 0.3627, 0.874, 0.8101], ["Y", 0.1455, 0.9872, 0.9338], ["O", 0.0276, 0.4939, 0.6384], ["O", 0.6478, 0.3738, 0.7936], ["Al", 0.8184, 0.5023, 0.7802], ["Al", 0.0308, 0.2329, 0.8722], ["O", 0.5089, 0.8206, 0.7048], ["O", 0.4974, 0.0067, 0.9637], ["Al", 0.6173, 0.5266, 0.8876], ["Y", 0.8876, 0.5017, 0.8757], ["O", 0.2924, 0.55, 0.9092], ["O", 0.2789, 0.1635, 0.7216], ["N", 0.9545, 0.3419, 0.8534], ["N", 0.3258, 0.1813, 0.9575], ["Y", 0.8901, 0.8549, 0.7591], ["O", 0.8269, 0.7556, 0.7151], ["N", 0.6517, 0.0534, 0.8296], ["O", 0.8405, 0.6502, 0.9645], ["N", 0.6983, 0.3221, 0.9602], ["Y", 0.1704, 0.647, 0.9297], ["Y", 0.9383, 0.277, 0.9401], ["Y", 0.4825, 0.6716, 0.6676], ["O", 0.666, 0.3401, 0.6388], ["O", 0.9513, 0.882, 0.9024], ["O", 0.2558, 0.1344, 0.7921], ["Y", 0.43, 0.0784, 0.6727], ["Al", 0.4441, 0.6957, 0.8945], ["O", 0.6349, 0.964, 0.7699], ["Y", 0.773, 0.7704, 0.9341], ["O", 0.9434, 0.4585, 0.9179]]}, "definitions": "The barrier for holes is the channel's valence edge less the insulator's, and that for electrons is the insulator's conduction edge less the channel's. By our own rule, the glass's valence edge passes over one filled level for every 20 anions, which in oxides usually puts it 0.2 to 0.7 eV under the highest, and with nitrogen can put it further. Its conduction edge passes over up to as many empty levels that are spread over fewer than ten atoms.", "run_times": ["r²SCAN and HSE06 on the channel's crystal (8 atoms): 8 s on 16 vCPUs (Intel Xeon).", "melt, quench and vibrations of the glass with PET-MAD, 6 runs (109 atoms): 2,263 to 2,664 s each on 4 vCPUs (AMD EPYC).", "r²SCAN relaxation of the glass in the DFT code, 6 runs (109 atoms): 154 to 628 s each on 16 vCPUs (AMD EPYC, Intel Xeon).", "levels of the glass in the DFT code, once with HSE06 and twice with dielectric-dependent PBE0, 6 runs (109 atoms): 159 to 283 s each on 16 vCPUs (AMD EPYC).", "melt and quench of the insulator on the channel with PET-MAD, 10 runs (283 atoms): 1,010 to 1,632 s each on 16 vCPUs (AMD EPYC, Intel Xeon).", "r²SCAN relaxation of the stack in the DFT code, 10 runs (379 atoms): 180 to 387 s each on 16 vCPUs (AMD EPYC, Intel Xeon)."]}